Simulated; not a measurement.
{"title": "On bare monoclinic ZrO₂(-111), TaF₅ converts the oxide: one Zr atom leaves with F ligands, and the rest of the reagent stays", "sort": "conversion", "process": "A model of a step in thermal atomic layer etching. Materials and reagents are varied systematically, so this pair needn't be a known or workable etch.", "surface": "bare monoclinic ZrO₂(-111). The reacting atom is one of the top Zr atoms, chosen for its low coordination. It starts with 6 O as neighbours.", "notation": "Each energy is that of its equation's right side less the left, so it's negative where energy is released. What isn't in square brackets is a gas.", "series": [{"series": "On oxides, TaF₅ converts the oxide: a metal atom leaves with F ligands, and the rest of the reagent stays", "what_changes": "the surface", "here": "bare monoclinic ZrO₂(-111)"}, {"series": "On bare monoclinic ZrO₂(-111), a reagent converts the oxide: one Zr atom leaves with F ligands, and the rest of the reagent stays", "what_changes": "the reagent", "here": "TaF₅"}], "method": {"slab": "The slab was cut from the bulk crystal, with 3 trilayers, of which the lowest is held. Its back is bare and relaxed. For this record DFT relaxed all but the 36 held atoms of the slab's 108 (Zr₃₆O₇₂), in a periodic cell of 11.97 by 12.18 Å at 114° (1.33 nm²) that is 27.5 Å high.", "dft": "Plane-wave PAW DFT in our DFT code, with a cutoff of 570 eV (around which the plane waves fade out), the Γ point alone, Gaussian smearing of 0.02 eV and a dipole correction. Each gas is one molecule in a box, at the same cutoff. Structures were converged on r²SCAN+rVV10's own forces, to 0.03 eV/Å unless a doubt says otherwise, by our optimiser, in which a learned potential only chooses the next point. Each energy is then a single point with a search for lower electronic states, magnetic ones included. The values in HSE06-D3(BJ), rev-vdW-DF2, RPBE and ωB97M-V are such single points on r²SCAN+rVV10's structures, and not those methods' own minima or saddles. RPBE has no dispersion term, so can put a state that dispersion binds, as it does a large adsorbed molecule, far too high.", "search": "Each changed surface was searched with the potential PET-MAD-S 1.6, learned from r²SCAN without spin, with D3(BJ) added, in 432 relaxations from random starts, short hot dynamics, ligands placed anew and hops of anions. Only forms in which every ligand is whole and bonded to some metal atom or the new centre, and no other metal atom has moved by over 1.6 Å, were counted. Those counts include a deeper search, from new starts and with more moves of anions, for the surface with 1 Ta in place of its Zr atom, and 1 F adsorbed. Molecules' shapes and spins were searched with the learned potential OrbMol-v2. DFT relaxed the lowest one or few of each, and its own lowest is given. A lower form may exist."}, "known_errors": ["This sort of step hasn't been checked against measurements on surfaces.", "A search with twice the effort and another seed led DFT to a form of one of the changed surfaces over 0.1 eV lower in 11 of 46 repeated cases (by up to 1.33 eV). Those repeats were made without any deeper search. On halides, slabs with 1.5 to 2.1 times the atoms changed 12 cases' energies by 0.076 eV on average (2.1% of their mean size), and by at most 0.22. VASP, on the same structures and where it found the same total moments, changed 26 cases' energies by 0.035 eV on average (1.3% of their mean size), and by at most 0.18. A finer k-mesh changed 24 cases' energies by 0.007 eV on average (0.2% of their mean size), and by at most 0.08.", "With two or more ligands on the atom, one search alone can miss a far lower form. ", "Molecules and crystals passed our check of the changes between like cases, against measured or tabulated enthalpies, which include the vibrations that these energies lack. r²SCAN+rVV10's mean errors, with their shares of the enthalpies' mean size, were 0.17 eV (5%) for 19 sublimations of halides, 0.10 eV (9%) for 13 gaseous dimers and adducts, 0.31 eV (33%) for 9 gas reactions that each exchange two to four F for Cl (half of it from InF₃ alone) and 0.33 eV (35%) for 4 reactions that form gaseous acetylacetonates. In the first two groups its values mostly lie above the enthalpies. On r²SCAN+rVV10's structures the four shares were 4, 8, 50 and 52% in HSE06-D3(BJ); 11, 10, 39 and 46% in rev-vdW-DF2; 43, 42, 41 and 53% in RPBE; 4, 5, 35 and 24% in ωB97M-V.", "Energies are electronic ones, extrapolated to no smearing, with no zero-point, thermal or entropy terms and no spin–orbit coupling. They hold for this slab and coverage, and the slab's size wasn't varied for this case.", "These are differences between minima. No barrier was calculated, nor any decomposition of the ligands, and each gas is the one written molecule, though some would condense or form larger ones.", "A conversion counts from the free reagent and the bare surface, so it includes the binding of all that stays. The merely adsorbed reagent may lie far lower, so a negative value doesn't show that the oxide is etched."], "values": [{"quantity": "energy of the conversion", "definition": "[the starting surface] + TaF₅ → [the surface with 1 Ta in place of its Zr atom, and 1 F adsorbed] + ZrF₄", "eV": {"r²SCAN+rVV10": -0.67, "HSE06-D3(BJ)": -0.62, "rev-vdW-DF2": -0.69, "RPBE": -0.48, "ωB97M-V": -0.76}, "agreement": "The 4 methods with dispersion agree on the sign, and span 0.14 eV, or 21% of r²SCAN+rVV10's value. RPBE, without dispersion, has the same sign as r²SCAN+rVV10."}], "states": {"about": "All of these are r²SCAN+rVV10's, unless a key names another method. An atom's number is its place in the cell, and a bonded neighbour is any atom within about 1.3 times the sum of the covalent radii. A slab's gap and edges are those of the whole thin slab at its k-points, surface states and underside included, so they aren't the material's own. Where a molecule has no bound empty level, its LUMO is a state of its box. The dipole is the whole cell's, and is positive where its positive end is on top. Numbers differ from state to state. Positions are those of the reacting atom, its ligands and their bonded neighbours, or of the atoms around a vacancy, with the vacuum along +z.", "each": [{"state": "the starting surface", "formula": "Zr₃₆O₇₂", "bonded_neighbours_Å": {"Zr99": "O106 1.98, O75 2.00, O96 2.13, O78 2.26, O105 2.27, O102 2.28"}, "bonds_that_tie_it_to_the_surface_Å": {"Zr99": [1.98, 2.0, 2.13, 2.26, 2.27, 2.28]}, "bader_charges_e": {"Zr99": 2.65}, "gap_eV": {"r²SCAN+rVV10": 4.17, "HSE06-D3(BJ)": 5.26}, "band_edges_from_the_vacuum_eV": {"r²SCAN+rVV10": {"highest_filled": -6.88, "lowest_empty": -2.71}, "HSE06-D3(BJ)": {"highest_filled": -7.57, "lowest_empty": -2.31}}, "dipole_e_Å": 0.0, "positions_Å": "O75 -0.26 2.79 12.31; O78 -3.07 3.64 12.66; O96 0.11 5.24 13.88; Zr99 -1.19 3.55 13.91; O102 -2.42 1.66 14.27; O105 -2.34 5.45 14.36; O106 0.34 2.67 14.81"}, {"state": "TaF₅", "formula": "TaF₅", "bonded_neighbours_Å": {"Ta1": "F2 1.84, F5 1.84, F3 1.84, F6 1.88, F4 1.88"}, "bader_charges_e": {"Ta1": 3.21, "F6": -0.66}}, {"state": "the surface with 1 Ta in place of its Zr atom, and 1 F adsorbed", "formula": "TaZr₃₅O₇₂F", "other_starts_relaxed_by_dft_lie_higher_by_eV": [0.03, 0.2, 0.25], "bonded_neighbours_Å": {"Ta108": "O75 1.86, O105 1.88, O96 2.05, O101 2.15, O104 2.15, O78 2.17"}, "bonds_that_tie_it_to_the_surface_Å": {"Ta108": [1.86, 1.88, 2.05, 2.15, 2.15, 2.17]}, "ligands'_bonds_to_metal_atoms_Å": ["F: F109–Zr82 2.64, F109–Zr90 2.05"], "bader_charges_e": {"Ta108": 2.97, "F109": -0.78}, "gap_eV": {"r²SCAN+rVV10": 4.07, "HSE06-D3(BJ)": 5.15}, "band_edges_from_the_vacuum_eV": {"r²SCAN+rVV10": {"highest_filled": -7.04, "lowest_empty": -2.98}, "HSE06-D3(BJ)": {"highest_filled": -7.73, "lowest_empty": -2.59}}, "dipole_e_Å": -0.12, "positions_Å": "O75 -0.27 3.01 12.28; O78 -2.97 3.67 12.62; Zr82 1.48 1.79 13.39; Zr90 1.43 -1.55 13.48; O96 0.13 5.17 13.88; O101 -2.33 1.82 14.21; O104 -2.27 5.35 14.33; O105 0.18 2.66 14.76; Ta108 -1.16 3.58 13.81; F109 1.76 -0.26 15.04"}, {"state": "ZrF₄", "formula": "ZrF₄", "bonded_neighbours_Å": {"Zr1": "F5 1.90, F3 1.90, F2 1.90, F4 1.90"}, "bader_charges_e": {"Zr1": 2.75, "F2": -0.69, "F3": -0.69, "F4": -0.69, "F5": -0.69}, "homo_lumo_gap_eV": {"r²SCAN+rVV10": 8.62, "HSE06-D3(BJ)": 10.13}, "positions_Å": "Zr1 8.29 8.17 8.05; F2 6.61 7.51 8.66; F3 9.40 6.71 7.57; F4 8.02 9.29 6.55; F5 9.12 9.16 9.45"}]}, "run_times": ["r²SCAN+rVV10 relaxation in our DFT code, with the learned potential PET-MAD choosing the steps, 5 runs (108 to 109 atoms): 32 to 142 s each on 16 vCPUs (AMD EPYC, Intel Xeon).", "r²SCAN+rVV10 single point in our DFT code, with a search for lower electronic states, 5 runs (108 to 109 atoms): 66 to 253 s each on 16 vCPUs (AMD EPYC, Intel Xeon, Intel Xeon 6975P-C).", "search for low forms with the learned potential PET-MAD and D3(BJ), 3 runs (109 to 111 atoms): 1,692 to 2,503 s each on 16 vCPUs (AMD EPYC, Intel Xeon).", "search for low forms with the learned potential PET-MAD and D3(BJ), 2 runs (108 to 111 atoms): 1,792 to 2,085 s each on 32 vCPUs (AMD EPYC, Intel Xeon).", "rev-vdW-DF2 single point in our DFT code, with a search for lower electronic states, 2 runs (108 to 109 atoms): 32 to 108 s each on 16 vCPUs (AMD EPYC, Intel Xeon).", "RPBE single point in our DFT code, with a search for lower electronic states, 2 runs (108 to 109 atoms): 24 to 121 s each on 16 vCPUs (AMD EPYC, Intel Xeon).", "HSE06-D3(BJ) single point in our DFT code, with a search for lower electronic states (108 atoms): 20 s on one H200.", "ωB97M-V single point in our DFT code, with a search for lower electronic states (108 atoms): 36 s on one H200.", "search for a molecule's low forms with the learned potential OrbMol-v2, 2 runs (5 to 6 atoms): 13 s each on 8 vCPUs (AMD EPYC, Intel Xeon).", "r²SCAN+rVV10 relaxation of a molecule in our DFT code, with the learned potential OrbMol-v2 choosing the steps, 2 runs (5 to 6 atoms): 17 to 56 s each on 16 vCPUs (AMD EPYC, Intel Xeon).", "r²SCAN+rVV10 single point of a molecule in our DFT code, with a search for lower electronic states, 2 runs (5 to 6 atoms): 44 to 120 s each on 8 vCPUs (AMD EPYC, Intel Xeon).", "rev-vdW-DF2 single point of a molecule in our DFT code, with a search for lower electronic states, 2 runs (5 to 6 atoms): 20 to 22 s each on 8 vCPUs (AMD EPYC).", "RPBE single point of a molecule in our DFT code, with a search for lower electronic states, 2 runs (5 to 6 atoms): 12 to 13 s each on 8 vCPUs (AMD EPYC).", "HSE06-D3(BJ) single point of a molecule in our DFT code, with a search for lower electronic states (6 atoms): 132 s on 16 vCPUs (Intel Xeon).", "ωB97M-V single point of a molecule in our DFT code, with a search for lower electronic states (6 atoms): 57 s on 16 vCPUs (AMD EPYC).", "HSE06-D3(BJ) single point in our DFT code, with a search for lower electronic states (109 atoms): 23 s on one H100.", "ωB97M-V single point in our DFT code, with a search for lower electronic states (109 atoms): 54 s on one H100.", "HSE06-D3(BJ) single point of a molecule in our DFT code, with a search for lower electronic states (5 atoms): 12 s on one H200.", "ωB97M-V single point of a molecule in our DFT code, with a search for lower electronic states (5 atoms): 14 s on one H200."]}